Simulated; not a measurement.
{"material": "amorphous SiO₂/largely crystalline HfO₂ with an oxide layer of 75% Al and 25% B", "family": "dipole layers between amorphous silica and largely crystalline hafnia", "design": {"dopant": "Al", "codopant": "B", "share": 25}, "added_cations_1e14_per_cm2": {"Al": 5.44, "B": 1.81}, "method": "Learned potentials made this structure. NEP89 quenched the two films, and PET-MAD relaxed them, and then, with every mass set to 25 u, melted the middle of the stack at 5000 K, held it at 3200 K for 4.5 ps, cooled it to 1400 K in 9 ps and then to 100 K, and relaxed it. r²SCAN at 500 eV (PAW, Γ point, dipole correction) then relaxed it for up to 12 steps, towards 0.12 eV/Å. Atoms tagged 0 stayed where the potentials put them, and those tagged 2 moved as one body. The undoped stacks' and crystalline oxides' values were calculated beforehand in the DFT code, with the same PAW files. A threshold shift is the vacuum step of a blank, which is the same stack with a layer of HfO₂, less this stack's.", "check_against_measurements": "This method missed its check: for six elements, differences between mean shifts were 0.32 V off, where 0.25 was allowed and predicting no change gives 0.44. That supports a large change's direction, and not its size. The other quantities are unchecked. Measured with Al alone, in other stacks: +40 mV for each 10¹⁴/cm² (Suarez-Segovia et al., IEEE Electron Device Letters), and +0.12 V for 0.56 nm of its oxide (Zheng et al., IEEE Transactions on Electron Devices, 2022). No measured shift was compared for B.", "limits": "There is no silicon channel, gate metal or fixed charge, and the layer was put at the interface by hand. The potentials have no explicit long-range electrostatics. PET-MAD's energies favour large dipoles more than r²SCAN's do, so it probably exaggerates differences between layers. The slab's free faces can set its gap. The melt's height is fixed by an assumed volume for each oxide, which the added thickness mostly repeats.", "note": "This is one small glass. Its step scatters from glass to glass by 0.6 to 1.2 V, depending on the layer, so only the mean of many is a prediction. A state's shares are as the DFT code divides it among the atoms, and another division would give other shares.", "zero_of_the_shifts": "The blank only adds HfO₂ to HfO₂, which should shift nothing, yet its vacuum step lies 0.26 ± 0.05 V from that of the stack with no layer, for an unknown cause. So the zero of these shifts is unsure by about that much, and those from the blank were mostly more negative than the measured ones.", "threshold_shift_of_all_cells_V": {"mean": 0.13, "standard_error": 0.077, "cells": 128, "mean_from_the_stack_with_no_layer": 0.394}, "r2SCAN": {"vacuum_step_hafnia_less_silica_eV": -1.978, "slab_gap_eV": 4.02, "highest_filled_state_shares": {"O": 0.96, "Si": 0.03, "Hf": 0.0, "Al": 0.01, "B": 0.0}, "lowest_empty_state_shares": {"O": 0.39, "Si": 0.0, "Hf": 0.6, "Al": 0.0, "B": 0.0}, "threshold_shift_V": 0.712, "largest_force_left_eV_per_angstrom": 0.042, "dopants": {"Al": {"effective_coordination_number": 4.13, "oxygen_bond_angstrom": 1.79, "share_of_its_oxygens_on_Si": 0.54, "share_of_its_oxygens_on_Hf": 0.5}, "B": {"effective_coordination_number": 2.93, "oxygen_bond_angstrom": 1.366, "share_of_its_oxygens_on_Si": 0.33, "share_of_its_oxygens_on_Hf": 0.33}}, "Si_O_Si_bridges": 41, "oxygens_on_one_Si": 15, "O_O_bonds": 0}, "structure_from_the_learned_potentials": {"cell_angstrom": [10.5, 10.5, 28.0], "elements": "O O Si O O O O O O Si Si O Si Si Si O O O Si O O O Si O O O Si Si O O Si O O O Si O Si O O Si O O O O O Si O Si O Si Si O O Si Si Si O O O O O Si O O O O Si Si O O O O Hf O O Hf Hf O O Hf O O O Hf O O O O O O O O O Hf O O O Hf Hf O O Hf O Hf O O Hf O Hf O Hf O O O Hf O Hf Hf O O O O O Hf Hf O Hf Hf Hf Hf O O O O O O Hf O O O O Hf O O O Al O O O O O B Al O Al B Al O O Al O O O Al", "tags": "01111011100000101111101111100001011011100010001001100011011011101101010121122121111122211211222211222111122221212111122222112112111111221122222211111111111111111111", "positions_angstrom": [[4.499, 5.243, 7.826], [4.029, 4.2, 10.174], [4.663, 4.948, 13.99], [6.111, 7.78, 12.466], [4.748, 10.207, 11.634], [5.368, 9.921, 7.656], [0.467, 4.84, 17.474], [9.326, 8.497, 11.16], [2.324, 5.792, 12.399], [0.792, 3.009, 8.477], [7.914, 2.068, 6.202], [8.447, 5.785, 8.336], [2.76, 0.124, 5.462], [0.438, 2.083, 5.692], [8.35, 5.31, 9.874], [2.792, 8.955, 5.049], [7.088, 10.061, 17.312], [9.857, 5.799, 10.32], [9.615, 9.158, 14.341], [7.515, 6.229, 10.961], [0.907, 7.591, 11.432], [0.823, 3.657, 5.307], [3.36, 9.582, 11.034], [6.057, 1.047, 9.68], [10.112, 10.229, 13.128], [7.86, 3.814, 10.089], [1.982, 4.315, 12.963], [3.788, 9.513, 7.85], [1.086, 4.467, 7.758], [6.609, 2.054, 5.197], [2.963, 7.455, 5.879], [3.479, 9.57, 9.422], [4.731, 3.863, 5.572], [5.646, 3.941, 14.835], [4.093, 5.586, 9.368], [4.02, 1.155, 5.044], [2.374, 6.886, 11.241], [9.584, 6.129, 12.811], [5.183, 6.494, 10.165], [8.201, 5.135, 6.879], [9.337, 1.757, 5.449], [6.716, 5.608, 6.31], [0.592, 4.174, 13.779], [8.079, 3.522, 6.906], [2.84, 0.066, 7.081], [6.01, 0.874, 8.072], [3.842, 1.814, 10.958], [5.057, 2.26, 5.73], [9.622, 5.495, 6.108], [9.522, 4.728, 13.706], [5.292, 1.163, 11.123], [3.342, 8.028, 7.356], [1.396, 0.926, 5.002], [5.08, 5.308, 6.297], [2.963, 3.03, 10.476], [6.838, 7.997, 13.912], [7.493, 1.018, 7.393], [1.895, 3.363, 11.66], [5.405, 5.27, 12.563], [1.676, 6.366, 5.896], [2.658, 6.322, 9.741], [6.018, 6.446, 11.563], [10.206, 2.889, 9.608], [4.261, 6.503, 5.499], [2.219, 2.632, 9.139], [0.436, 8.331, 14.639], [0.707, 5.04, 6.246], [9.799, 6.962, 11.442], [0.707, 1.94, 7.274], [3.326, 4.005, 13.827], [5.08, 1.998, 7.343], [6.17, 2.017, 12.169], [9.172, 4.703, 21.459], [5.691, 10.231, 19.387], [0.452, 7.563, 17.19], [3.92, 2.116, 22.565], [7.42, 2.117, 22.567], [5.624, 2.182, 18.731], [5.67, 6.065, 22.94], [2.199, 8.828, 17.764], [2.202, 2.208, 19.106], [8.044, 7.304, 16.975], [2.207, 7.443, 19.146], [7.096, 2.741, 13.755], [0.416, 8.839, 21.183], [9.173, 3.261, 22.989], [3.92, 8.839, 21.18], [0.413, 2.379, 17.281], [6.316, 1.604, 15.351], [3.924, 6.117, 20.981], [6.27, 9.236, 14.78], [1.859, 10.133, 11.37], [7.415, 8.838, 21.182], [9.165, 9.951, 21.466], [7.418, 6.119, 20.981], [9.166, 0.817, 22.939], [2.256, 4.917, 19.267], [0.432, 6.28, 18.9], [5.668, 9.955, 21.469], [7.425, 3.588, 21.173], [2.169, 3.258, 22.983], [0.435, 1.039, 18.848], [7.468, 4.87, 17.215], [5.602, 3.047, 16.802], [9.23, 7.486, 19.155], [0.421, 6.119, 20.98], [5.673, 4.705, 21.458], [5.669, 0.82, 22.946], [0.417, 7.362, 22.569], [9.07, 10.204, 19.194], [3.919, 7.363, 22.569], [2.206, 10.203, 19.329], [9.164, 8.507, 22.994], [5.73, 5.133, 19.358], [9.234, 3.568, 17.73], [0.521, 10.009, 17.493], [7.43, 6.277, 18.774], [0.419, 2.116, 22.563], [2.168, 6.063, 22.936], [3.923, 3.587, 21.171], [2.169, 0.816, 22.936], [0.416, 0.868, 20.98], [9.678, 5.849, 15.216], [7.409, 1.093, 18.868], [7.415, 7.363, 22.57], [3.737, 2.146, 17.027], [2.192, 3.584, 17.657], [2.168, 9.95, 21.464], [9.219, 8.864, 17.613], [4.042, 6.116, 18.748], [5.694, 7.518, 18.492], [9.131, 4.938, 19.283], [8.222, 0.994, 13.785], [8.969, 9.859, 15.67], [3.926, 0.868, 20.982], [2.168, 8.506, 22.992], [3.913, 1.019, 18.811], [7.643, 2.35, 17.279], [7.416, 0.869, 20.983], [0.421, 3.588, 21.169], [5.666, 8.51, 22.998], [2.172, 4.702, 21.458], [9.169, 6.065, 22.938], [5.671, 3.263, 22.984], [2.053, 6.062, 15.372], [5.625, 9.178, 17.943], [3.428, 7.262, 16.886], [6.896, 6.554, 14.609], [4.328, 6.255, 14.89], [9.193, 1.164, 11.535], [9.212, 2.214, 19.216], [3.274, 6.518, 15.71], [7.22, 0.037, 15.453], [3.398, 8.057, 11.618], [0.31, 9.397, 11.564], [9.111, 0.707, 12.78], [9.063, 2.828, 10.908], [8.841, 3.583, 12.568], [8.404, 8.406, 13.639], [0.539, 6.833, 15.538], [4.016, 9.832, 17.519], [8.298, 4.138, 14.764], [4.042, 4.61, 17.353], [7.964, 5.862, 15.761]]}, "structure_after_r2SCAN": {"cell_angstrom": [10.5, 10.5, 28.0], "elements": "O O Si O O O O O O Si Si O Si Si Si O O O Si O O O Si O O O Si Si O O Si O O O Si O Si O O Si O O O O O Si O Si O Si Si O O Si Si Si O O O O O Si O O O O Si Si O O O O Hf O O Hf Hf O O Hf O O O Hf O O O O O O O O O Hf O O O Hf Hf O O Hf O Hf O O Hf O Hf O Hf O O O Hf O Hf Hf O O O O O Hf Hf O Hf Hf Hf Hf O O O O O O Hf O O O O Hf O O O Al O O O O O B Al O Al B Al O O Al O O O Al", "tags": "01111011100000101111101111100001011011100010001001100011011011101101010121122121111122211211222211222111122221212111122222112112111111221122222211111111111111111111", "positions_angstrom": [[4.499, 5.243, 7.826], [4.194, 4.126, 10.151], [4.946, 4.861, 13.922], [6.304, 7.726, 12.532], [4.892, 10.179, 11.631], [5.368, 9.921, 7.656], [1.013, 4.882, 17.418], [9.512, 8.401, 11.075], [2.572, 5.763, 12.448], [0.792, 3.009, 8.477], [7.914, 2.068, 6.202], [8.447, 5.785, 8.336], [2.76, 0.124, 5.462], [0.438, 2.083, 5.692], [8.468, 5.278, 9.859], [2.792, 8.955, 5.049], [7.644, 10.09, 17.246], [10.008, 5.707, 10.248], [9.926, 9.062, 14.227], [7.74, 6.261, 10.972], [1.081, 7.492, 11.401], [0.823, 3.657, 5.307], [3.504, 9.55, 11.04], [6.137, 1.051, 9.67], [10.302, 10.152, 12.996], [7.914, 3.814, 10.143], [2.24, 4.261, 12.951], [3.788, 9.513, 7.85], [1.086, 4.467, 7.758], [6.609, 2.054, 5.197], [2.963, 7.455, 5.879], [3.538, 9.54, 9.43], [4.731, 3.863, 5.572], [5.943, 3.879, 14.772], [4.248, 5.539, 9.394], [4.02, 1.155, 5.044], [2.57, 6.84, 11.274], [9.812, 6.028, 12.76], [5.373, 6.424, 10.181], [8.201, 5.135, 6.879], [9.337, 1.757, 5.449], [6.716, 5.608, 6.31], [0.865, 4.092, 13.783], [8.079, 3.522, 6.906], [2.84, 0.066, 7.081], [6.01, 0.874, 8.072], [3.935, 1.758, 10.923], [5.057, 2.26, 5.73], [9.622, 5.495, 6.108], [9.805, 4.651, 13.67], [5.401, 1.145, 11.119], [3.342, 8.028, 7.356], [1.396, 0.926, 5.002], [5.08, 5.308, 6.297], [3.08, 2.992, 10.42], [7.1, 7.958, 13.946], [7.493, 1.018, 7.393], [2.066, 3.362, 11.632], [5.71, 5.173, 12.514], [1.676, 6.366, 5.896], [2.829, 6.268, 9.782], [6.234, 6.426, 11.567], [10.216, 2.868, 9.595], [4.261, 6.503, 5.499], [2.245, 2.648, 9.125], [0.744, 8.214, 14.451], [0.707, 5.04, 6.246], [9.966, 6.863, 11.378], [0.707, 1.94, 7.274], [3.606, 3.921, 13.776], [5.08, 1.998, 7.343], [6.312, 1.971, 12.172], [9.744, 4.757, 21.364], [6.246, 10.26, 19.291], [0.948, 7.604, 17.074], [4.492, 2.17, 22.47], [7.992, 2.171, 22.472], [6.193, 2.213, 18.666], [6.241, 6.12, 22.845], [2.734, 8.871, 17.643], [2.752, 2.253, 19.044], [8.57, 7.296, 16.924], [2.739, 7.504, 19.038], [7.358, 2.708, 13.686], [0.988, 8.894, 21.088], [9.745, 3.315, 22.894], [4.492, 8.893, 21.085], [0.979, 2.418, 17.198], [6.748, 1.619, 15.38], [4.496, 6.171, 20.886], [6.625, 9.221, 14.843], [2.008, 10.082, 11.393], [7.986, 8.892, 21.087], [9.736, 10.006, 21.371], [7.99, 6.173, 20.886], [9.737, 0.871, 22.844], [2.818, 4.971, 19.182], [0.969, 6.339, 18.804], [6.24, 10.01, 21.374], [7.996, 3.643, 21.078], [2.741, 3.313, 22.888], [1.0, 1.077, 18.751], [7.891, 4.86, 17.172], [6.169, 3.118, 16.778], [9.781, 7.55, 19.083], [0.992, 6.174, 20.885], [6.244, 4.759, 21.363], [6.241, 0.874, 22.851], [0.989, 7.416, 22.474], [9.635, 10.252, 19.109], [4.49, 7.417, 22.474], [2.756, 10.245, 19.224], [9.736, 8.561, 22.899], [6.268, 5.181, 19.281], [9.795, 3.593, 17.644], [1.052, 10.049, 17.386], [7.959, 6.308, 18.7], [0.99, 2.17, 22.468], [2.74, 6.118, 22.841], [4.494, 3.642, 21.076], [2.74, 0.871, 22.841], [0.988, 0.922, 20.885], [10.058, 5.77, 15.198], [7.976, 1.123, 18.775], [7.987, 7.417, 22.475], [4.282, 2.206, 16.997], [2.748, 3.623, 17.591], [2.74, 10.005, 21.369], [9.743, 8.902, 17.529], [4.584, 6.169, 18.652], [6.216, 7.561, 18.393], [9.664, 4.991, 19.178], [8.431, 0.9, 13.741], [9.415, 9.831, 15.563], [4.498, 0.922, 20.887], [2.74, 8.56, 22.897], [4.465, 1.056, 18.718], [8.23, 2.36, 17.192], [7.988, 0.923, 20.888], [0.992, 3.643, 21.074], [6.237, 8.564, 22.903], [2.744, 4.757, 21.363], [9.74, 6.12, 22.843], [6.243, 3.317, 22.889], [2.443, 6.032, 15.361], [6.167, 9.215, 17.832], [3.908, 7.294, 16.757], [7.194, 6.54, 14.676], [4.668, 6.216, 14.749], [9.23, 1.075, 11.455], [9.788, 2.266, 19.134], [3.671, 6.509, 15.625], [7.659, 0.049, 15.369], [3.578, 8.026, 11.628], [0.499, 9.278, 11.49], [9.265, 0.601, 12.688], [9.108, 2.758, 10.885], [9.097, 3.479, 12.547], [8.662, 8.333, 13.596], [0.92, 6.787, 15.458], [4.558, 9.865, 17.431], [8.566, 4.133, 14.71], [4.584, 4.675, 17.273], [8.355, 5.855, 15.722]]}, "run_times": ["melt and quench of 2 cells with the learned potential PET-MAD, 64 runs (164 atoms): 2,180 to 7,327 s each on 4 vCPUs (AMD EPYC, Intel Xeon).", "r²SCAN relaxation, 128 runs (164 atoms): 112 to 1,046 s each on 16 vCPUs (AMD EPYC, Intel Xeon).", "HSE06 single point, 4 runs (164 atoms): 366 to 703 s each on 16 vCPUs (AMD EPYC)."]}